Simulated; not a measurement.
{"formula": "Sr5P4", "space_group": "Cmce", "property": "spin–orbit splittings at the band edges", "method": {"name": "r²SCAN with spin–orbit coupling", "program": "dft", "known_error": "In our tests on 11 semiconductors with no atom heavier than tellurium, r²SCAN's split-off energies were typically 5% under the measured ones (in Carrier and Wei, arXiv:cond-mat/0403409), while its gaps are usually too narrow, and its spin splittings have had only one test against measurement (Sakano et al., arXiv:1205.3005)."}, "notes": ["The bands, and so the gap, were made self-consistent with spin–orbit coupling, with no atom moved.", "The crystal has an inversion, which with time reversal keeps every level twofold, so no band's spins are split.", "Coordinates of k are in the reciprocal axes of the conventional cell."], "caution": "The crystal's structure or ground state is in some doubt; see the notes after the results.", "values": {"r²SCAN_gap_without_the_coupling_eV": 1.06, "r²SCAN_gap_with_the_coupling_eV": 1.06, "valence_top_at": "Γ", "conduction_bottom_at": "near k = (0.01, 0.01, 0.49)", "valence_spin_splitting_meV": 0, "valence_spin_splitting_coefficient_α_eV_Å": 0, "conduction_spin_splitting_meV": 0, "conduction_spin_splitting_coefficient_α_eV_Å": 0}, "structure": {"cell": {"a": 15.725, "b": 7.917, "c": 7.963}, "sites": [["Sr", "4a", 0, 0, 0], ["Sr", "16g", 0.147, 0.1687, 0.3364], ["P", "8d", 0.1964, 0, 0], ["P", "8f", 0, 0.103, 0.6025]], "relaxed_in": "r²SCAN+rVV10", "starting_structure": "a guess, made by putting other elements into another crystal's structure, and relaxing or resizing it with learned potentials"}, "ground_state": {"method": "r²SCAN+rVV10", "program": "dft", "energy_above_hull_meV_per_atom": 0, "magnetic_order": "none"}, "notes_on_the_results": {"notes": ["Without the coupling, neither edge is a threefold level that lies clear of the other bands, so no split-off energy is given.", "The remaining notes are on the crystal's structure and ground state.", "The crystal's relaxation began in space group Pnma with 36 atoms in the primitive cell, and ended within 0.03 Å of the higher symmetry of space group Cmce.", "At its size, the gap in r²SCAN+rVV10 is typically 20 to 40% too narrow, by our tests, and can be under half the real one."]}, "run_times": {"this_property": ["r²SCAN single point, 2 runs (18 atoms): 12 s (3×3×3 k-mesh) and 23 s (90 k-points) on 4 vCPUs (AMD EPYC).", "r²SCAN single point with band energies, 2 runs (18 atoms, 3×3×3 k-mesh): 10 s (bands at 37 k-points) and 11 s (bands at 52 k-points) on 16 vCPUs (AMD EPYC).", "r²SCAN single point with band energies (18 atoms, 3×3×3 k-mesh, bands at 11 k-points): 14 s on 4 vCPUs (AMD EPYC).", "r²SCAN+SOC single point with band energies (18 atoms, 3×3×3 k-mesh, with a search for the band edges over many further k-points): 17 s on 16 vCPUs (AMD EPYC).", "Together these used 13 vCPU-minutes."]}}